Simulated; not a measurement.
{"formula": "YNiAl2", "space_group": "Cmcm", "property": "relaxed structure and ground state", "method": {"name": "r²SCAN", "program": "dft", "in_general": "The crystal is relaxed with density functional theory in a plane-wave PAW code, using r²SCAN, a meta-GGA functional, with spin. DFT starts from a learned potential's guess (PET-MAD or PET-OMat) where that lies near the starting structure, and from the starting structure too where the guess goes far. A few collinear magnetic orders are tried wherever a moment survives, and the relaxation keeps the starting symmetry unless such an order lowers it. All this is at 0 K, for perfectly ordered crystals, without zero-point energy, spin–orbit coupling, a Hubbard U or long-range dispersion forces."}, "values": {"volume_Å3_per_atom": 17.73, "density_g_per_cm3": 4.72, "formation_energy_eV_per_atom": -0.681, "cohesive_energy_eV_per_atom": 4.67, "band_gap_eV": 0.0, "magnetic_order": "none"}, "structure": {"cell": {"a": 4.031, "b": 10.296, "c": 6.835}, "sites": [["Y", "4c", 0, 0.0594, 0.25], ["Ni", "4c", 0, 0.7842, 0.25], ["Al", "8f", 0, 0.3383, 0.0555]], "relaxed_in": "r²SCAN", "starting_structure": "a calculated one from the Materials Project", "before_relaxation": {"space_group": "Cmcm", "cell": {"a": 4.018, "b": 10.292, "c": 6.85}, "sites": [["Y", "4c", 0, 0.0592, 0.25], ["Ni", "4c", 0, 0.7838, 0.25], ["Al", "8f", 0, 0.3381, 0.0557]]}}, "notes_on_the_results": {"notes": ["Relaxed YNiAl₂: space group Cmcm, 8 atoms in the primitive cell, 17.73 Å³ per atom, 4.72 g/cm³", "Neighbours: Y has 3 Ni (1 at 2.83 and 2 at 3.07 Å), 10 Al (4 at 3.09, 2 at 3.16 and 4 at 3.32 Å) and 2 Y at 3.63 Å. Ni has 6 Al (2 at 2.44 and 4 at 2.48 Å) and 3 Y (1 at 2.83 and 2 at 3.07 Å). Al has 3 Ni (1 at 2.44 and 2 at 2.48 Å), 3 Al (1 at 2.66 and 2 at 2.82 Å) and 5 Y (2 at 3.09, 1 at 3.16 and 2 at 3.32 Å).", "Formation energy: −0.681 eV per atom, from hcp Y (space group P6_3/mmc, ferromagnetic in r²SCAN, unlike the real metal; the moments lower it by about 40 meV per atom), ferromagnetic fcc Ni (space group Fm-3m) and fcc Al (space group Fm-3m).", "Cohesive energy: 4.67 eV per atom, from free atoms. The elements' own are Y 4.12, Ni 4.65, Al 3.59. The calculated values leave out spin–orbit coupling, which lowers the cohesive energy of this crystal by 0.03 eV per atom, to 4.64. That estimate has only the changes in the elements' own cohesive energies.", "Magnetism: no moments. No lower state came from starting with parallel or opposed spins.", "Band gap (r²SCAN): none, so it is a metal. The density of states at the Fermi level, averaged over about 0.1 eV, is 0.38 per eV per atom."]}, "run_times": {"this_calculation": ["r²SCAN single point, 10 runs: from 6 s (8 atoms, 72 k-points, spin-polarised) to 55 s (16 atoms, 150 k-points, spin-polarised, light settings) on 4 vCPUs, summing to 2.9 min.", "r²SCAN single point, 3 runs (spin-polarised, light settings): from 7 s (8 atoms, 240 k-points) to 18 s (16 atoms, 150 k-points) on 16 vCPUs, summing to 32 s.", "r²SCAN relaxation (8 atoms, 300 k-points, 5 steps): 11 s on 4 vCPUs (AMD EPYC 9R45).", "r²SCAN single point with band energies (8 atoms, 320 k-points, bands at 286 k-points): 24 s on 4 vCPUs (Intel Xeon 6975P-C).", "Together these used 22 vCPU-minutes."]}}